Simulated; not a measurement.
{"material": "a (001) superlattice of perovskite SrTiO₃ and SrZrO₃, with 1 and 1 planes of cations in turn, stress-free", "wanted": "its permittivity, soft modes and gap, as a capacitor's dielectric", "series": ["a (001) superlattice of perovskite SrTiO₃ and another oxide, with 1 and 1 planes of cations in turn, stress-free: that oxide changes", "a (hkl) superlattice of perovskite SrTiO₃ and SrZrO₃, with 1 and 1 planes of cations in turn, stress-free: the layers' plane changes", "a (001) superlattice of perovskite SrTiO₃ and SrZrO₃, stress-free: the number of planes of each changes"], "method": "Plane-wave PAW DFT in VASP 6.6.1 (a patched build, r10 and r13), at 0 K and without spin, in a neutral periodic cell, Sr₈Ti₄Zr₄O₂₄. It has a cutoff of 600 eV, mostly the GW potentials, a correction for Pulay stress, and 8 k-points, moved a quarter of a step off Γ. The learned potential PET-MAD searched for distortions from 34 shaken starts, and PBEsol relaxed its lowest 3 minima and went on from the lowest. Each functional relaxed the atoms and the lattice itself, and went on downhill wherever a vibration at Γ was unstable, alone or with a strain, whose stiffness was taken from the learned potential. So only distortions with this cell's period were tried. Force constants are by central differences: along all 117 directions in PBEsol, and along the soft and polar ones (21 in r²SCAN+rVV10 and 17 in the LDA) in the others, with PBEsol's between the rest. Optical permittivities and Born charges are by perturbation theory, which VASP doesn't have for meta-GGAs. So each permittivity that is labelled r²SCAN+rVV10 has that functional's structure and forces, but PBEsol's optical part and Born charges on that structure. For fields of 1 MV/cm, the atoms are relaxed at fixed strain under the field's forces on their zero-field Born charges, with the symmetry that the field leaves. Gaps are on a finer mesh through Γ. A hybrid's is for the r²SCAN+rVV10 structure, as PBEsol's gap there plus the hybrid's change from it on a coarse mesh. The dielectric-dependent hybrid is PBE0 with its share of exact exchange set to 1 over PBEsol's mean optical permittivity there. In the LDA the force constants and the relaxations in a field have a real-space grid twice as fine as the structure's, since the force on Zr is sensitive to it.", "definitions": "Permittivities are relative and at fixed strain, for one domain with classical ions at 0 K, and have no part from moving walls, hopping defects or carriers. a, b and c are the conventional axes of the ideal perovskite structure, as this cell deforms them. Where it shears them, values along a, b and c are along the three perpendicular directions that lie nearest to them. A mean is a third of the trace. A numerical range is for every force constant being 0.1 eV/Å² stiffer or softer, and a permittivity is given as over a value where a direction that carries a dipole is too flat to resolve. The permittivity between two fields is the change in electric displacement over the change in field, each applied to the relaxed cell. An axis's soft mode is the lowest transverse vibration that gives at least a tenth of the ions' permittivity along it, or else the one that gives most. Where several give about a tenth, a slight change in the forces can change which that is. A negative frequency is an imaginary one. A polar distortion is one that allows a polarisation which the ions on their ideal sites wouldn't, and may be only a dopant's off-centring. Shifts are from the nearest ideal sites, less the anions' mean shift. Their polarisation has no part from the electrons, and includes that of the atoms that move around a dopant or vacancy, which isn't ferroelectricity. Space groups hold within 0.012 Å, and coordinations are Hoppe's effective ones. A cell's framework is the bonds of the cations on Ti's sites, up to 1.3 times each one's mean length. The cell counts as its phase while it keeps most of the ideal framework's bonds, gains few others, and keeps roughly its shape, so it may be tilted, distorted, or rebuilt around a dopant.", "known_errors": ["Against measurements, where the first method is judged by marks that were set beforehand. In these checks alone, a cell with any polar distortion counts as having a 1/ε of 0, since none of the measured crystals is ferroelectric.", "1/ε of titanates and KTaO₃ at room temperature, in r²SCAN+rVV10, PBEsol and the LDA: 5 values are off by a mean 46%, 61% and 32%, or with signs −43%, −61% and −12% (mark 20%). That misses. Scored again afterwards, with each polar cell's own permittivity: 5 values are off by a mean 36%, 42% and 32%, or with signs −33%, −41% and −12%.", "1/ε of rutile, titanates and BaZrO₃ under 50 K, in r²SCAN+rVV10, PBEsol and the LDA: 6 values are off by a mean 32%, 49% and 31%, or with signs −27%, −49% and −2.7% (mark 20%). That misses.", "1/ε between undoped oxides or their axes, in r²SCAN+rVV10, PBEsol and the LDA: 20 changes are off by 23%, 24% and 26% of their mean size (mark 50%); the sign is right in 20, 20 and 20 of 20 (mark 80%). That passes. Scored again afterwards, with each polar cell's own permittivity: 20 changes are off by 24%, 26% and 26% of their mean size; the sign is right in 20, 19 and 20 of 20.", "Whether a crystal, alloy or strained film is ferroelectric when cold, in r²SCAN+rVV10, PBEsol and the LDA: it's right in 17, 15 and 17 of 19 (mark 80%). That passes.", "SrTiO₃'s permittivity between ±1 MV/cm at room temperature, from a fit that is probably extrapolated, and which of two directions in rutile a field lowers more, in r²SCAN+rVV10, PBEsol and the LDA: 1 value is off by 39%, 54% and 17%, or with signs 39%, 54% and 17% (mark 30%); the sign is right in 1, 1 and 1 of 1 (mark 100%). That misses.", "Undoped oxides' soft modes at room temperature, in r²SCAN+rVV10, PBEsol and the LDA: 11 values are off by a mean 17%, 27% and 15%, or with signs −14%, −27% and −9% (mark 15%). That misses.", "Undoped oxides' lattice constants at room temperature, in r²SCAN+rVV10, PBEsol and the LDA: 12 values are off by a mean 0.2%, 0.3% and 1.2%, or with signs −0.2%, −0.3% and −1.2% (mark 0.5%). That passes.", "Undoped oxides' optical permittivity, which for the first method is PBEsol's on its structure, in r²SCAN+rVV10, PBEsol and the LDA: 7 values are off by a mean 15%, 16% and 15%, or with signs 15%, 16% and 15% (mark 10%). That misses.", "Undoped oxides' gaps, mostly optical ones, in HSE06, the dielectric-dependent hybrid, r²SCAN+rVV10, PBEsol and the LDA: 18 values are off by a mean 8%, 6%, 29%, 42% and 40%, or with signs −2.6%, 3.0%, −29%, −42% and −40% (mark 10%); 11 changes are off by 38%, 20%, 38%, 48% and 43% of their mean size (mark 50%); the sign is right in 10, 11, 10, 9 and 10 of 11 (mark 80%). That passes.", "No superlattice has a check against measurements.", "Undoped SrTiO₃ is slightly ferroelectric here in r²SCAN+rVV10 and PBEsol, but not in the LDA, so a change that undoes this can raise its permittivity. The real crystal isn't polar even when cold, because of its ions' quantum motion, which is left out here.", "A ferroelectric cell's permittivity is that of one frozen domain. So a dopant or strain that makes it more polar can lower it here, and yet raise it at room temperature, by bringing the Curie point nearer. No such permittivity has a check against measurements.", "A finer k-mesh moved a soft mode's force constant by up to 0.1 eV/Å² in rutile, anatase and SrTiO₃, which is about 3% of a permittivity of 100, and 30% of one of 1,000. Equivalent axes can differ by as much. Four cases were repeated whole on finer meshes, which moved their gaps by under 1%.", "In the first 63 repeats in Quantum ESPRESSO, with other potentials, PBEsol's 1/ε differed by a median 3%. Soft crystals differed more: KTaO₃'s permittivity was about 330 here and 2,500 there, and BaO's 109 and 75.", "The learned potential slightly favours polar forms. Of the first 135 cells that were searched again from another seed, two ended lower, by 1 and 4 meV per formula unit. "], "doubts": ["Some of these results are doubtful; see the notes after them."], "static_permittivity_normal_to_the_layers": {"r²SCAN+rVV10": 50.5, "PBEsol": 57.4, "LDA": 53.7}, "static_permittivity_along_a_b_c": {"r²SCAN+rVV10": [47.4, 47.4, 50.5], "PBEsol": [45.9, 45.9, 57.4], "LDA": ["over 52", "over 52", 53.7]}, "mean_static_permittivity": {"r²SCAN+rVV10": 48.4, "PBEsol": 49.7, "LDA": 58.2}, "principal_static_permittivities": {"r²SCAN+rVV10": [37.5, 53.6, 54.2], "PBEsol": [37.8, 49.9, 61.6], "LDA": [41.9, 61.5, "over 56"]}, "optical_permittivity_along_a_b_c": {"PBEsol on the r²SCAN+rVV10 structure": [5.12, 5.12, 5.29], "PBEsol": [5.09, 5.09, 5.26], "LDA": [5.2, 5.2, 5.32]}, "normal to the layers": {"static_permittivity's_numerical_range": {"r²SCAN+rVV10": [48.9, 52.6], "PBEsol": [54.7, 61.1], "LDA": [51.5, 56.6]}, "permittivity_between_fields_of_±1_MV_per_cm": {"r²SCAN+rVV10": 50.2, "PBEsol": 57.8, "LDA": 53.6}, "polarisation_gained_in_each_field_uC_per_cm2": {"r²SCAN+rVV10": [4.39, 4.32], "PBEsol": [5.14, 4.91], "LDA": [4.75, 4.56]}, "energy_stored_in_each_field_J_per_cm3": {"r²SCAN+rVV10": [2.17, 2.15], "PBEsol": [2.61, 2.44], "LDA": [2.39, 2.26]}}, "soft_mode_along_a_b_c_per_cm": {"r²SCAN+rVV10": [219, 219, 165], "PBEsol": [229, 229, 83], "LDA": [17, 17, 87]}, "its_share_of_the_ions'_permittivity": {"r²SCAN+rVV10": [0.2, 0.2, 0.13], "PBEsol": [0.19, 0.19, 0.11], "LDA": [0.15, 0.15, 0.12]}, "the_cell's_lowest_and_highest_optical_vibration_per_cm": {"PBEsol": [31, 805]}, "gap_eV": {"r²SCAN+rVV10": 2.97, "PBEsol": 2.65, "LDA": 2.44, "HSE06": 4.12, "dielectric-dependent hybrid": 4.34}, "dielectric-dependent_hybrid's_share_of_exact_exchange": 0.193, "space_group": {"r²SCAN+rVV10": "Pc, with a polar distortion", "PBEsol": "Pc, with a polar distortion", "LDA": "Pc, with a polar distortion"}, "a_b_c_A": {"r²SCAN+rVV10": [4.001, 4.001, 4.015], "PBEsol": [3.999, 3.999, 3.998], "LDA": [3.952, 3.952, 3.974]}, "angles_deg": {"r²SCAN+rVV10": [90.1, 89.9, 90.0], "PBEsol": [90.1, 89.9, 90.0], "LDA": [90.1, 89.9, 89.9]}, "volume_per_formula_unit_A3": {"r²SCAN+rVV10": 64.28, "PBEsol": 63.94, "LDA": 62.06}, "mean_polar_shift_of_Ti_along_a_b_c_A": {"r²SCAN+rVV10": [-0.111, 0.111, 0.009], "PBEsol": [-0.123, 0.123, 0.015], "LDA": [-0.098, 0.098, 0.012]}, "polarisation_of_the_ions'_shifts_by_formal_charges_uC_per_cm2": {"r²SCAN+rVV10": 14.4, "PBEsol": 16.8, "LDA": 13.7}, "mean_angle_at_the_anions_that_join_octahedra_deg": {"r²SCAN+rVV10": 163.2, "PBEsol": 161.9, "LDA": 162.0}, "what_explains_them_in_r²SCAN+rVV10": {"by_element": {"Sr": {"mean_bond_A": 2.722, "shortest_bond_A": 2.512, "coordination": 9.7, "largest_shift_A": 0.16, "mean_PBEsol_born_charge_along_a_b_c_e": [2.5, 2.5, 2.59]}, "Ti": {"mean_bond_A": 1.945, "shortest_bond_A": 1.876, "coordination": 5.4, "largest_shift_A": 0.16, "mean_PBEsol_born_charge_along_a_b_c_e": [6.06, 6.06, 6.2]}, "Zr": {"mean_bond_A": 2.078, "shortest_bond_A": 2.056, "coordination": 6.0, "largest_shift_A": 0.04, "mean_PBEsol_born_charge_along_a_b_c_e": [6.01, 6.01, 6.48]}, "O": {"largest_shift_A": 0.54, "mean_PBEsol_born_charge_along_a_b_c_e": [-2.84, -2.84, -2.98]}}, "framework's_bonds": {"ideal": 48, "lost": 0, "new": 0}, "valence_edge": {"over_the_mean_potential_at_the_oxygen_cores_eV": 121.81, "elements'_shares": {"O": 0.97}}, "conduction_edge": {"over_the_mean_potential_at_the_oxygen_cores_eV": 124.78, "elements'_shares": {"Ti": 0.87, "O": 0.1}}}, "changes": {"from": "perovskite SrTiO₃, stress-free", "1000 over the mean static permittivity": {"r²SCAN+rVV10": 19.1, "PBEsol": 17.0, "LDA": 15.7, "methods_agree_on_the_sign": "yes"}, "the gap, in eV": {"r²SCAN+rVV10": 0.59, "PBEsol": 0.53, "LDA": 0.46, "HSE06": 0.63, "dielectric-dependent hybrid": 0.92, "methods_agree_on_the_sign": "yes"}}, "second_code": {"method": "PBEsol in Quantum ESPRESSO 7.5, with PseudoDojo's norm-conserving potentials at 100 Ry, on VASP's PBEsol structure and k-points. It has its own optical permittivity, Born charges and forces, with the ions free only along VASP's responses to fields. A negative inverse means that this structure is unstable there.", "1000_over_each_principal_static_permittivity": {"VASP": [16.2, 20.1, 26.5], "Quantum ESPRESSO": [15.8, 20.1, 26.2]}, "mean_optical_permittivity": {"VASP": 5.15, "Quantum ESPRESSO": 5.11}, "its_pressure_less_VASP's_GPa": -0.4}, "r²SCAN+rVV10_structure": {"cell_A": [[8.003, -0.001, 0.006], [-0.001, 8.003, -0.006], [0.006, -0.006, 8.029]], "fractional_positions": {"Sr": "0.9997 0.0046 0.0162; 0.9918 0.0055 0.4860; 0.9954 0.5003 0.0162; 0.9945 0.5082 0.4860; 0.4954 0.0003 0.0162; 0.4945 0.0082 0.4860; 0.4997 0.5046 0.0162; 0.4918 0.5055 0.4860", "Ti": "0.2394 0.2605 0.2506; 0.2395 0.7606 0.2506; 0.7395 0.2606 0.2506; 0.7394 0.7605 0.2506", "Zr": "0.2501 0.2504 0.7503; 0.2496 0.7499 0.7503; 0.7496 0.2499 0.7503; 0.7501 0.7504 0.7503", "O": "0.2384 0.2303 0.0105; 0.0057 0.2428 0.2644; 0.2572 0.9943 0.2644; 0.2726 0.2597 0.4889; 0.0011 0.3116 0.7336; 0.1884 0.9989 0.7336; 0.2697 0.7616 0.0105; 0.0057 0.7543 0.2352; 0.2457 0.4943 0.2352; 0.2403 0.7274 0.4889; 0.0011 0.6860 0.7642; 0.3140 0.4989 0.7642; 0.7697 0.2616 0.0105; 0.5057 0.2543 0.2352; 0.7457 0.9943 0.2352; 0.7403 0.2274 0.4889; 0.5011 0.1860 0.7642; 0.8140 0.9989 0.7642; 0.7384 0.7303 0.0105; 0.5057 0.7428 0.2644; 0.7572 0.4943 0.2644; 0.7726 0.7597 0.4889; 0.5011 0.8116 0.7336; 0.6884 0.4989 0.7336"}}, "notes_on_the_results": {"doubts": ["In r²SCAN+rVV10, PBEsol and the LDA the cell is polar, so its permittivity may be a frozen ferroelectric's, and far from that at room temperature.", "In the LDA a vibration is so flat that the space group, and the directions of any tilts or polarisation, aren't settled."]}, "run_times": ["a search with the learned potential PET-MAD, 3 runs (20 to 40 atoms): 70 to 202 s each on 16 vCPUs (AMD EPYC).", "PBEsol permittivity and Born charges by perturbation theory in Quantum ESPRESSO (40 atoms): 2,649 s on 32 vCPUs (Intel Xeon).", "PBEsol forces on displaced atoms in Quantum ESPRESSO, 3 runs (40 atoms): 481 to 601 s each on 32 vCPUs (AMD EPYC)."]}